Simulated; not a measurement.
{"formula": "Ag3CuS2", "space_group": "I4_1/a", "property": "orbital make-up of the electronic states", "method": {"name": "r²SCAN, with Löwdin's projections of the states", "program": "our DFT code", "known_error": "In our tests on 61 crystals, our DFT code and VASP agreed within 0.05 eV on a centre and 1 point on a share nine times in ten, but another choice of orbitals often changes a share by 10 to 60% of itself, and typically moves a centre by 0.1 eV, or by 0.3 for an early metal's d and 0.7 for a metal's p."}, "notes": ["Our DFT code projects the states on free atoms' orbitals, made orthogonal by Löwdin's method, and our own script averages over energy, so counts and shares are approximate.", "A shell's centre is the mean energy of the middle 80% of its filled states, over all its element's atoms, and its marks are the means around their 10% and 90% points. Its count includes its share of the bonds, so a formally empty shell has one too.", "Energies are from the valence-band top, and states are counted down to −12 eV, or −17 for S 3p. A shell may have gaps between its marks, so its centre is a mean and needn't be a level. Weight in a distant band can pull a mark far out, and the centre too.", "The shares of the highest filled and the lowest empty state are means over any states that are degenerate with them. Those within 0.3 eV can differ, since a flatter band nearby can outweigh that state.", "The remaining notes are on the crystal's structure and ground state.", "A crystal with this formula and space group has been made, but this one began from another, predicted structure, and needn't have the same arrangement of atoms.", "r²SCAN puts Cu's and Ag's filled d levels too high, so such a compound's gap is typically 0.6 to 1.1 eV too narrow, and can close."], "caution": "Some of these results are doubtful; see the notes after them.", "values": {"filled_shells": {"Ag 4d": {"electrons_per_atom": 9.8, "centre_eV": -3.58, "lower_mark_eV": -5.0, "upper_mark_eV": -2.1}, "Cu 3d": {"electrons_per_atom": 9.7, "centre_eV": -2.03, "lower_mark_eV": -3.7, "upper_mark_eV": -1.0}, "S 3p": {"electrons_per_atom": 4.9, "centre_eV": -3.19, "lower_mark_eV": -5.5, "upper_mark_eV": -0.5}}, "shares_within_0.3_eV_of_the_valence_band_top_percent": {"S 3p": 51, "Ag 4d": 23, "Cu 3d": 17, "the rest": 9}, "shares_within_0.3_eV_of_the_conduction_band_bottom_percent": {"S 3p": 16, "Cu 3d": 7, "Ag 4d": 6, "the rest": 71}, "shares_of_the_highest_filled_state_percent": {"S 3p": 57, "Ag 4d": 22, "Cu 3d": 17, "the rest": 4}, "shares_of_the_lowest_empty_state_percent": {"Cu 3d": 21, "S 3p": 15, "Ag 4d": 10, "the rest": 54}}, "structure": {"origin_choice": 2, "cell": {"a": 9.191, "c": 10.926}, "sites": [["Ag", "8c", 0, 0, 0], ["Ag", "16f", 0.1423, 0.0042, 0.5754], ["Cu", "8e", 0, 0.25, 0.4725], ["S", "16f", 0.0145, 0.4845, 0.7775]], "relaxed_in": "r²SCAN", "starting_structure": "a calculated one from the Alexandria database"}, "ground_state": {"method": "r²SCAN", "program": "our DFT code", "energy_above_hull_meV_per_atom": 13, "magnetic_order": "none"}, "notes_on_the_results": {"notes": ["The rest of the states lies in shells that aren't named, such as most elements' outer s, or in no orbital, as between the atoms. At the conduction-band bottom it is so large that the named shells are a poor description. Most metals' empty p shells aren't projected on, so their neighbours' counts and shares take in part of that weight."]}, "run_times": {"this_property": ["Our DFT code, r²SCAN single point with density of states (24 atoms, 4×4×4 k-mesh, 9×9×9 k-mesh for the density of states): 1.8 min on 16 vCPUs (Intel Xeon)."]}}